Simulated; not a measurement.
{"formula": "UCl4F", "space_group": "I4/m", "property": "refractive index and optical absorption", "method": {"name": "r²SCAN+rVV10 by independent particles, moved to HSE06's gap, without excitons, local fields, phonons or spin–orbit coupling", "program": "dft", "known_error": "We have no test on magnets, and in our tests on 54 other crystals with direct gaps over 1.2 eV, it missed the refractive index measured below the gap by 3% on average."}, "notes": ["Spin–orbit coupling, which is left out, splits a partly filled f shell, and may change the gap and this spectrum markedly.", "The onsets share the error of HSE06's gap. We have no test on such magnets, and in our tests on four magnetic dioxides of actinides HSE06 missed the measured gap by 0.3 eV on average.", "The remaining notes are on the crystal's structure and ground state.", "A partly filled 5f shell has several states in r²SCAN, and a calculation can end in one that is up to 0.1 eV per atom above the lowest, with another gap and another ranking of the magnetic orders. In our tests against measurement, r²SCAN bound uranium's fluorides and chlorides too strongly, by 0.06 to 0.24 eV per atom, and most at its highest valences.", "The ground state's moments on uranium are the spins alone, without the orbital moments that spin–orbit coupling brings. The real moments on uranium, and their order, may be quite different, or they may vanish.", "r²SCAN puts the filled 5f levels of uranium too high and the empty ones too low, so the real gap may be much wider than r²SCAN's, as it was by 1.5 to 2 eV in our tests of three dioxides.", "With spin–orbit coupling a gap in r²SCAN+rVV10 is usually too narrow, so it needn't be nearer the real one than the gap without.", "r²SCAN+rVV10 can choose the wrong magnetic order, or give one to a crystal that really has none."], "values": {"refractive_index_at_long_wavelengths": 1.8, "electronic_permittivity": 3.26, "refractive_index_at_589_nm": 1.85, "refractive_index_at_589_nm_by_polarisation": {"across c": 1.95, "along c": 1.61}, "birefringence_at_long_wavelengths": 0.304, "birefringence_at_589_nm": 0.34, "abbe_number": 26, "onset_of_direct_absorption_at_1_per_μm_eV": 4.58, "onset_above_band_gap_eV": 0.95, "onset_of_direct_absorption_at_10_per_μm_eV": 4.85, "direct_absorption_at_589_nm_per_μm": 0, "efficiency_of_an_ideal_solar_cell_0.5_μm_thick_by_direct_absorption_percent": 0.1}, "structure": {"cell": {"a": 8.57, "c": 4.469}, "sites": [["U", "2a", 0, 0, 0], ["Cl", "8h", 0.0776, 0.278, 0], ["F", "2b", 0, 0, 0.5]], "relaxed_in": "r²SCAN+rVV10", "starting_structure": "a calculated one from the Alexandria database"}, "ground_state": {"method": "r²SCAN+rVV10", "program": "dft", "energy_above_hull_meV_per_atom": 3, "magnetic_order": "antiferromagnetic"}, "notes_on_the_results": {"notes": ["Every transition is moved up by 2.01 eV, which makes the least direct gap 3.65 eV, as in HSE06. The band gap in HSE06 is 3.62 eV, and without phonons nothing is absorbed between the two.", "The transition across r²SCAN+rVV10's least direct gap is forbidden or nearly so: its Kane energy 2|p|²/m is under 0.01 eV. No transition at that point up to 3.0 eV higher has a mean Kane energy of 1 eV.", "Direct absorption that is under 1 per μm, but can still matter in a thick piece, begins at the least direct gap of 3.65 eV.", "Some polarisation reaches 1 per μm at 4.56 eV, and at 4.68 eV all of them do, a spread of 0.11 eV. By axis, it is first reached at 4.57 eV across c and 4.68 eV along c.", "Up to 11 eV, the mean ε₂, smoothed by 0.1 eV, has 5 peaks, of which the lowest in energy and the most prominent are 3.4 at 5.0 eV, 3.4 at 5.7 eV, 3.8 at 7.3 eV and 3.5 at 9.2 eV.", "The shift exceeds the gap that it corrects, so the strength of the absorption near the edge is uncertain. Where that absorption is strong, the index is uncertain too, even at long wavelengths. In a magnet one shift for all transitions is crude, and those within an ion's own shell, which colour many such crystals, are missing. Local fields would lower the index and the absorption most for light polarised perpendicular to its chains. With uranium, spin–orbit coupling could lower the edge by anything from almost nothing to about 1.2 eV, and no value from this spectrum is corrected for that. If p, d or f levels of uranium form a band edge, spin–orbit coupling mixes them, which can brighten a weak or forbidden transition, though not one that parity forbids, and can shrink the spread between polarisations. r²SCAN+rVV10 misplaces the f levels of uranium, so the transitions from or to them are unreliable."]}, "run_times": {"this_property": ["HSE06 single point with band energies, 2 runs (12 atoms, 36 k-points, bands at 7 k-points, spin-polarised): 5.5 to 6.9 min each on 16 vCPUs (AMD EPYC).", "PBEsol+U single point, 2 runs (12 atoms, 12 k-points, spin-polarised): 9 to 14 s each on 4 vCPUs (Intel Xeon 6975P-C).", "PBEsol+U search for the lowest filling of the orbitals (12 atoms, 12 k-points, spin-polarised, light settings): 41 s on 4 vCPUs (Intel Xeon 6975P-C).", "r²SCAN+rVV10 single point with independent-particle optics, 2 runs (12 atoms, 180 k-points, spin-polarised): 92 s (1 k-point for the optics, 47 empty bands) and 33 min (83 empty bands, k·p interpolation between the k-points) on 16 vCPUs (Intel Xeon).", "Together these used 12 vCPU-hours."]}}